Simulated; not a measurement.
{"formula": "Na2HPO3·5H2O", "space_group": "Pmn2_1", "property": "lattice thermal conductivity", "of": {"temperature_K": 600}, "method": {"name": "the phonons' Boltzmann equation with three-phonon, four-phonon and isotope scattering, and wave-like tunnelling between branches, on forces from r²SCAN+rVV10", "program": "The DFT code, phono3py 4.13 and FourPhonon 1.3, with our own scripts for the force constants", "known_error": "In our tests near 300 K, some in PBEsol, crystals that were too anharmonic for this method or had imaginary modes came out at 0.3 to 4 times the measured value."}, "notes": ["An element's sites are numbered in the order in which the structure lists them.", "Wavevectors q are in the reciprocal axes of the conventional cell.", "The remaining notes are on the crystal's structure and ground state.", "The gap in r²SCAN+rVV10 is typically 20 to 30% too narrow, by our tests."], "caution": "Some of these results are doubtful; see the notes after them.", "values": {"conductivity_W_per_m_K": null}, "structure": {"cell": {"a": 7.061, "b": 6.401, "c": 8.981}, "sites": [["Na", "2a", 0, 0.0076, 0], ["Na", "2a", 0, 0.963, 0.424], ["H", "2a", 0, 0.3972, 0.4972], ["H", "4b", 0.1113, 0.6841, 0.1935], ["H", "4b", 0.1673, 0.9453, 0.7569], ["H", "4b", 0.2169, 0.3454, 0.8977], ["H", "4b", 0.208, 0.7137, 0.7969], ["H", "4b", 0.2517, 0.3651, 0.0683], ["P", "2a", 0, 0.3527, 0.6512], ["O", "2a", 0, 0.1162, 0.6669], ["O", "2a", 0, 0.776, 0.192], ["O", "4b", 0.1796, 0.4557, 0.7141], ["O", "4b", 0.2304, 0.8565, 0.8307], ["O", "4b", 0.2371, 0.2631, 0.9882]], "relaxed_in": "r²SCAN+rVV10", "starting_structure": "a measured one from the Crystallography Open Database"}, "ground_state": {"method": "r²SCAN+rVV10", "program": "dft", "energy_above_hull_meV_per_atom": 10, "magnetic_order": "none"}, "notes_on_the_results": {"notes": ["The conductivity isn't settled, since the calculation gives its phonons a mean width of 34.9% of their frequencies, counting none as over 100%, which is too wide for the method, whose limit is 8%. That width may be the method's error, since the crystal has stiff bonds, with phonons up to 3592 cm⁻¹, and where such bonds swing, as in a molecular ion, this method can overstate four-phonon scattering. Without four-phonon scattering, whose calculated rates are unsure once they are so high, the mean width would be 7.3%. The fitted force constants give no imaginary phonon.", "Much of the heat would pass by tunnelling between modes, which this method overestimates in a crystal of weakly bound layers, chains or molecules. The solution itself came to 2.32 W/(m K), as a mean over directions. That and the figures below may be far off, and count as no values. In our tests, crystals that were too anharmonic mostly came out at 0.4 to 0.9 times their measured conductivities, but CuI at 4 times. The force constants were fitted to the forces in 70 randomly displaced supercells, with Born charges found by perturbation theory with r²SCAN.", "By direction, the solution came to 1.89 W/(m K) along a, 2.66 along b and 2.41 along c. The lowest isn't settled, since much of it is tunnelling between modes, which this method overestimates across weakly bound layers or chains.", "The heat capacity is 3.11 MJ/(m³ K). In displacements as large as classical thermal motion's, the cubic forces are 28% of the harmonic ones. The strongest bonds set that figure, which says little of a loosely held atom. Over all the modes, most of which carry little heat, the phonons' widths are on average 34.9% of their frequencies, and would be 7.3% without four-phonon scattering. Four-phonon collisions make 46% of the scattering of those that carry the heat.", "Half of the heat is carried by phonons below 49 cm⁻¹, and nine tenths below 149, in a spectrum that reaches 3592 and whose widest gap runs from 2406 to 3375. Half is carried by free paths of over 3.9 nm, in modes that hold 0.45% of the heat capacity. Half is carried by phonons that are faster than 2.4 km/s, and half by those that live longer than 1.1 ps. These medians follow whichever modes still carry the heat, so more scattering can raise them.", "By frequency, in steps of 50 cm⁻¹ from zero, the shares of the heat are 50, 33, 8, 3, 2 and 1%, with 4% above 300. By branch, counted from the lowest at each wavevector, the first 6 carry 23, 24, 19, 10, 3 and 2%, and the other 126 together 19%.", "These are the 8 modes with the largest shares of the heat on this mesh of 125 wavevectors, each with its number of equivalent wavevectors, its frequency, speed and lifetime, and their joint share: branch 3 at q = (0, 0, 1/5), ×2, 37 cm⁻¹, 4.8 km/s, 3.8 ps, 6.7%; branch 3 at q = (1/5, 0, 0), ×2, 50 cm⁻¹, 4.9 km/s, 1.8 ps, 4.6%; branch 2 at q = (1/5, 0, 0), ×2, 24 cm⁻¹, 2.7 km/s, 4.6 ps, 3.6%; branch 4 at q = (0, 1/5, 0), ×2, 61 cm⁻¹, 5.4 km/s, 0.96 ps, 3.4%; branch 2 at q = (0, 0, 1/5), ×2, 23 cm⁻¹, 3.1 km/s, 4.7 ps, 3.4%; branch 2 at q = (0, 1/5, 1/5), ×4, 34 cm⁻¹, 2.6 km/s, 2.5 ps, 3.3%; branch 1 at q = (1/5, 0, 1/5), ×4, 32 cm⁻¹, 2.8 km/s, 2.5 ps, 3.2%; branch 3 at q = (1/5, 0, 1/5), ×4, 58 cm⁻¹, 4.6 km/s, 0.88 ps, 3.1%. The modes nearest Γ also stand for the longer waves that the mesh misses, so their shares, and those of the lowest frequencies, depend on the mesh. The four-phonon rates are sampled at random, so the lifetime and share of a mode that is scattered mostly that way can be far off.", "It would be 14% higher without four-phonon scattering, the same with one isotope of each element, and the same by relaxation times. Tunnelling between modes gives 87% of it, or 2.0 W/(m K), which is left out of the shares of the heat above. Our own correction for the longest sound waves, which phono3py's mesh samples poorly, gives 2% of the conductivity. In grains of 100 nm, whose walls scatter every phonon, it is 2.30 W/(m K), or 99% as much. That includes 2.0 W/(m K) of tunnelling, which was calculated again with the walls' scattering added to the modes' widths. Of the heat in those grains, tunnelling aside, half is carried below 50 cm⁻¹ and nine tenths below 157, and the lowest three branches carry 65%. Tunnelling isn't calculated again for the mean values without four-phonon scattering and with one isotope of each element, but is held at 2.0 W/(m K).", "By the fitted force constants, the lowest optical mode at Γ is 53 cm⁻¹, moving the atoms mostly along a, with 64% of its kinetic energy on O (22% on O4 and 20% on O5) and 26% on Na (14% on Na1 and 12% on Na2); and the lowest mode of the waves that double the cell, at q = (0, 0, 1/2), is 36 cm⁻¹, moving the atoms mostly along a, with 60% of its kinetic energy on O (17% on O5 and 16% on O4), 23% on Na (12% on Na1 and 11% on Na2) and 12% on P. Under 40 cm⁻¹ the fit can be off by tens of cm⁻¹, and can hide a weak instability. A mode can be low because its atoms are heavy, so these shares needn't show which atom is held most loosely.", "At 600 K its phonons are strongly damped. Heat then also shifts their frequencies, which is left out, and can change the value by a third or more. The widths and the four-phonon share may be too high, and the conductivity too low, since the crystal has stiff bonds, with phonons up to 3592 cm⁻¹, and where such bonds swing, as in a molecular ion, this method can overstate four-phonon scattering. Hydrogen's zero-point motion is large, and its effect on the force constants is left out. In our test, r²SCAN gave LiH 1.5 times its measured conductivity, and NaH 3 times a pressed pellet's.", "A separate calculation of its harmonic spectrum, by frozen waves, found no imaginary mode at its own wavevectors.", "The remaining notes are on the crystal's structure and ground state.", "Its volume ends 5% smaller than in the measured structure from which it began. The calculation leaves out thermal and zero-point expansion."]}, "run_times": {"this_property": ["Drawing of randomly displaced supercells: 6 s on 4 vCPUs (AMD EPYC).", "r²SCAN+rVV10 single point, 74 runs: from 5 s (132 atoms, 4 k-points) to 63 s (220 atoms, 6 k-points) on 16 vCPUs, summing to 25 min.", "r²SCAN DFPT permittivity and Born charges with their ground state (44 atoms, 24 k-points, further k-points of its own for the field's response): 19 s on 16 vCPUs (AMD EPYC).", "phono3py and FourPhonon, phonon Boltzmann transport with three-phonon scattering and randomly sampled four-phonon processes, after a fit of force constants to given forces (44 atoms, 125 three-phonon q-points): 18 min on 16 vCPUs (AMD EPYC).", "Together these used 11 vCPU-hours."]}}